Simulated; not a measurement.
{"formula": "In5SnBi", "space_group": "P4/mmm", "property": "optical response and colour of a metal", "method": {"name": "r²SCAN", "program": "dft", "known_error": "In our tests on 21 metals, its reflectance near 633 nm missed the measured one by 4 percentage points in the median, but by 19 to 28 in copper, TiN and AuAl₂, and in an earlier test by 38 in VN."}, "notes": ["The spectrum is that of independent particles, without local fields or spin–orbit coupling. The free electrons' damping isn't calculated, but taken as 0.1 eV. The transitions between bands are smeared by 0.1 eV, and their lifetimes, which would smooth peaks and dips, are left out.", "A reflectance is a flat surface's at normal incidence, and the colour is that of its mirror reflection in daylight. They and ε are means over polarisations. The film is free-standing and has that mean ε, and the sunlight is AM1.5G. The sphere is far smaller than the wavelength, and a value for a range is a mean over photon energy.", "The lowest plasmon is taken as the first energy at which ε₁ rises through zero with an ε₂ under 2, or under 5 if that zero is sharp. The strongest peak of energy loss can lie far higher. Over 8 eV ε₁ often grazes zero, so the plasmon can be many eV wide, and another zero could have counted. Its energy hasn't been tested against measurement.", "The remaining notes are on the crystal's structure and ground state.", "r²SCAN puts grey tin, the reference for Sn, about 0.1 eV per atom too far below white tin, the metal (against the real difference in Mehl et al., arXiv:2010.07168). So a metal's formation energy can be about 0.1 eV too high for each Sn atom, as our fit to measured intermetallics also finds, with a wide scatter. That changes its energy above the hull only where elemental Sn is a competing phase."], "structure": {"cell": {"a": 4.5, "c": 9.942}, "sites": [["In", "1a", 0, 0, 0], ["In", "4i", 0, 0.5, 0.2644], ["Sn", "1c", 0.5, 0.5, 0], ["Bi", "1d", 0.5, 0.5, 0.5]], "relaxed_in": "r²SCAN", "starting_structure": "a calculated one from the Alexandria database"}, "values": {"unscreened_plasma_energy_of_free_electrons_eV": 7.24, "least_unscreened_plasma_energy_over_polarisations_eV": 7.11, "polarisation_of_plasmon_and_onset": "none, as they are those of the mean ε", "lowest_plasmon_eV": 11.43, "interband_onset_eV": null, "reflectance_percent": {"450 nm": 81, "550 nm": 84, "633 nm": 84, "650 nm": 84}, "permittivity_at_633_nm": {"ε1": -32, "ε2": 20}, "interband_ε2": {"0.5 eV": 145, "0.75 eV": 97, "1 eV": 78, "1.25 eV": 53, "1.5 eV": 36, "2 eV": 18, "3 eV": 8.1, "5 eV": 2.0}, "plasmonic_quality_−ε1/ε2_at_633_nm": 1.6, "colour_CIELAB": {"L*": 93, "a*": -1, "b*": 2, "C*": 2}, "sunlight_absorbed_by_an_opaque_piece_percent": 16, "daylight_through_a_10_nm_film_percent": 16, "width_of_hyperbolic_range_eV": 0.0, "absorption_of_a_small_sphere_in_water_um2_per_um3": {"400 to 700 nm": 7.2, "700 to 1350 nm": 1.5}, "mean_interband_ε2_from_800_to_2500_nm": 75}, "ground_state": {"method": "r²SCAN", "program": "dft", "energy_above_hull_meV_per_atom": 99, "magnetic_order": "none"}, "notes_on_the_results": {"notes": ["The free electrons' plasma energy is 7.24 eV (7.1 across c and 7.5 along c). With the transitions between bands, the lowest plasmon lies at 11.43 eV, where the mean ε₁ rises through zero and ε₂, with the free electrons' part, is 0.28.", "The mean ε₂ of the transitions between bands is already over 1 at 0.3 eV, the lowest energy that is looked at, so no onset is given. A clear window, in which it stays under 1 just above the plasmon, is looked for only where the plasmon lies under 5 eV.", "At 633 nm, depending on the polarisation, it reflects 81% across c and 89% along c, a contrast of 8 points.", "The absorption of a small sphere of it in water has no strong, clear peak between 0.5 and 5 eV, but rises to 108 μm² per μm³ by 5 eV. The sphere's plasmon needs ε₁ near −3.5 and a small ε₂."]}, "run_times": {"this_property": ["r²SCAN single point with independent-particle optics (7 atoms, 294 k-points, 147-point k-mesh for the optics, 105 bands, k·p interpolation between the k-points): 54 s on 4 vCPUs (AMD EPYC)."]}}